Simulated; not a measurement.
{"formula": "MgZn3S4", "space_group": "I-42m", "property": "doping limits", "method": {"name": "r²SCAN supercells of the charged native defects, at one k-point, corrected for their size, and set against HSE06's band edges", "program": "VASP 6.6.1, with our DFT code for the band edges and the permittivity, and pydefect 0.10.1 for the correction", "known_error": "Where two crystals' limits differed by 0.75 eV or more, the one with the lower value had reached the higher measured carrier density in 26 of 26 p-type pairs, mostly against three oxides, and 36 of 47 n-type ones, and in wide gaps the limits can be too hopeful by 0.7 eV or more."}, "notes": ["The limits are from vacancies of Mg, Zn and S; interstitial Mg, Zn and S; the antisites S on Mg, S on Zn, Mg on S and Zn on S. Net charges are in brackets, with any spin. With its electrons paired, each is taken at its usual charges, or, if it has none, at growing charges of both signs, up to one that is too great for it, and beyond 4 only as far as its ions' full charges lead. Unpaired electrons are tried where one of those states has a level for them. A listed state needn't be the defect's stable one anywhere in the gap, and at a high charge may include carriers that the host traps beside it. The supercell has 48 atoms, and its images lie 10.2 Å apart. There, at one mean-value k-point, away from Γ, VASP relaxed 61 defect structures with PBEsol, and then, with r²SCAN, each defect's best at each charge that it held. A relaxation stops, often at its first step in the second functional, once it is predicted to gain under 4 meV more in the first or 8 meV in the second, and that gain is counted. One that runs out of steps may have up to 50 meV left. The size correction (after Kumagai and Oba) uses a static permittivity of 7.9 to 8.0 by axis.", "A limit is the Fermi level at which the first of these native defects costs nothing, and says nothing of whether a dopant dissolves or is shallow.", "The remaining notes are on the crystal's structure and ground state.", "The gap in r²SCAN is typically 20 to 30% too narrow, by our tests."], "caution": "Some of these results are doubtful; see the notes after them.", "structure": {"cell": {"a": 5.459, "c": 10.907}, "sites": [["Mg", "2a", 0, 0, 0], ["Zn", "2b", 0, 0, 0.5], ["Zn", "4d", 0, 0.5, 0.25], ["S", "8i", 0.2423, 0.2423, 0.3718]], "relaxed_in": "r²SCAN", "starting_structure": "a calculated one from the Alexandria database"}, "values": {"host_band_gap_eV": 3.62, "p_type_limit_above_valence_band_eV": -0.1, "n_type_limit_below_conduction_band_eV": 0.12, "growth_for_these_limits": "the best for each doping"}, "ground_state": {"method": "r²SCAN", "program": "our DFT code", "energy_above_hull_meV_per_atom": 17, "magnetic_order": "none"}, "notes_on_the_results": {"notes": ["Aligned by the mean electrostatic potential, HSE06's valence-band top lies 0.46 eV below r²SCAN's, and its conduction-band bottom 0.16 eV above r²SCAN's, whose gap is 3.00 eV with the supercell's settings. The chemical potentials are bounded by the crystal's competing phases, calculated in our DFT code with r²SCAN at 0 K. Any lower form of its own formula is ignored. These energies put the crystal 17 meV per atom above its competing phases of other formulas, which is within the functional's error, so it is taken as level with them, which narrows the chemical potentials' range or fixes them.", "p-type limit: −0.10 eV, counted from the valence-band top into the gap, and so inside the band. Only with the Fermi level there would interstitial Zn (2+) cost nothing. In a gap this wide, the error in that edge leaves it open whether p-type doping is hindered. This is with chemical potentials, counted from the elements at 0 K, of −3.35 eV for Mg, −1.96 eV for Zn and 0.00 eV for S, in equilibrium with elemental S, solid MgS from the Materials Project and solid ZnS from the Materials Project.", "In that growth, with the Fermi level at the valence-band top, the formation energies, in the order in which the donors would pin it, are 0.20 eV for interstitial Zn (2+), 0.22 eV for interstitial Mg (2+), 0.55 eV for the S vacancy (2+), 1.16 eV for S on Mg (3+, spin 1/2), 1.44 eV for S on Zn (3+, spin 1/2), 0.97 eV for S on Mg (2+), 2.22 eV for S on Mg (4+), 2.55 eV for S on Zn (4+), 1.29 eV for S on Zn (2+), 2.87 eV for Zn on S (4+), 3.17 eV for Mg on S (4+), 3.08 eV for Zn on S (3+, spin 1/2), 3.42 eV for Mg on S (3+, spin 1/2), 1.34 eV for S on Zn (+, spin 1/2), 1.38 eV for S on Mg (+, spin 1/2), 3.13 eV for Zn on S (2+), 4.06 eV for Mg on S (2+), 2.59 eV for the S vacancy (+, spin 1/2), 3.13 eV for interstitial Zn (+, spin 1/2), 3.88 eV for interstitial Mg (+, spin 1/2), 5.06 eV for Zn on S (+, spin 1/2) and 6.29 eV for Mg on S (+, spin 1/2). Where a defect costs more at a greater charge, by these energies it never takes that charge with the Fermi level in the gap. Interstitial Zn (2+) has 4 S at 2.32 Å.", "n-type limit: 0.12 eV, counted from the conduction-band bottom into the gap. With the Fermi level there, the Mg vacancy (2−) costs nothing. The mean of this limit and that from DD-RSH-CAM's edge is too near zero to tell whether n-type doping is hindered. This is with chemical potentials, counted from the elements at 0 K, of −1.39 eV for Mg, 0.00 eV for Zn and −1.96 eV for S, in equilibrium with elemental Zn, solid MgS from the Materials Project and solid ZnS from the Materials Project.", "In that growth, with the Fermi level at the conduction-band bottom, the formation energies, in the order in which the acceptors would pin it, are −0.25 eV for the Mg vacancy (2−), −0.16 eV for the Zn vacancy (2−), 1.74 eV for the S vacancy (2−), 4.00 eV for Zn on S (3−, spin 1/2), 5.56 eV for Zn on S (4−), 2.84 eV for Zn on S (2−), 3.33 eV for interstitial S (2−), 6.84 eV for Mg on S (4−), 3.60 eV for S on Mg (2−), 1.83 eV for the S vacancy (−, spin 1/2), 5.59 eV for Mg on S (3−, spin 1/2), 4.38 eV for Mg on S (2−), 2.42 eV for the Mg vacancy (−, spin 1/2), 2.54 eV for the Zn vacancy (−, spin 1/2), 2.64 eV for Zn on S (−, spin 1/2), 3.90 eV for interstitial S (−, spin 1/2), 4.32 eV for Mg on S (−, spin 1/2) and 4.77 eV for S on Mg (−, spin 1/2). Where a defect costs more at a greater charge, by these energies it never takes that charge with the Fermi level in the gap. For S on Mg (4−) there is only a rough estimate from PBEsol, by which it would pin the Fermi level later. Around the Mg vacancy (2−), its 4 nearest S (at first 2.43 Å away) move about 0.1 Å inwards.", "HSE06 often falls short in a gap this wide. DD-RSH-CAM, a hybrid whose exact exchange follows the crystal's screening in r²SCAN, puts the band edges 4.4 eV apart, by our DFT code and without spin–orbit coupling. With its edges in place of HSE06's, the same defects would give a p-type limit of 0.40 eV and an n-type limit of 0.41 eV. In our tests on four oxides and nitrides, published n-type limits lay within about 0.2 eV of DD-RSH-CAM's, and three p-type ones between the two hybrids'.", "A hole or an electron in a wide orbital that is made of a band's own states is taken to move with that band's edge from r²SCAN to HSE06. The formation energies above include that change, which is 0.16 eV for interstitial Mg (+, spin 1/2), 0.46 eV for the Mg vacancy (−, spin 1/2) and 0.46 eV for the Zn vacancy (−, spin 1/2)."]}, "run_times": {"this_property": ["Our DFT code, r²SCAN single point (8 atoms, 75 k-points): 7 s on 4 vCPUs (AMD EPYC).", "Our DFT code, HSE06 single point (8 atoms, 75 k-points): 20 s on 16 vCPUs (AMD EPYC).", "Our DFT code, r²SCAN single point with band energies (8 atoms, 147 k-points, bands at 4 k-points): 10 s on 4 vCPUs (AMD EPYC).", "Our DFT code, r²SCAN DFPT Γ-point phonons, permittivity and Born charges with their ground state (8 atoms, 5×5×5 k-mesh, further k-points of its own for the field's response): 21 s on 16 vCPUs (AMD EPYC).", "pydefect, finite-size charge corrections, 101 runs: 2 to 4 s each on 4 vCPUs, summing to 3.6 min.", "Our DFT code, r²SCAN DFPT permittivity and Born charges with their ground state (8 atoms, 5×5×5 k-mesh, further k-points of its own for the field's response): 6 s on 16 vCPUs (AMD EPYC).", "Our DFT code, RPA@r²SCAN dielectric matrix at one q-point with its ground state (8 atoms, 4 k-points, 678 empty bands, 150 eV screening cutoff): 18 s on 16 vCPUs (Intel Xeon).", "Our DFT code, DD-RSH-CAM single point (8 atoms, 75 k-points): 23 s on 16 vCPUs (AMD EPYC).", "Its runs, timed or not, include those on the perfect crystal, and any on an element, but not those behind its hull of competing phases."]}}